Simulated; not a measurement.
{"formula": "LaMn2GeC", "space_group": "Cmcm", "property": "relaxed structure and formation energy", "method": {"name": "r²SCAN", "program": "dft", "known_error": "On magnetic metals in our tests, it missed measured formation enthalpies by 0.08 eV per atom and volumes by 2% on average. Its competing phases and elements may have used any of our builds. Put on one zero, their energies agreed within 0.13 meV per atom in nine of ten, but about one magnetic run in fifty ended in another state."}, "notes": ["A learned potential took the relaxation's first steps, and DFT finished it. No distortion of lower symmetry was looked for, except any that an order of spins or orbitals brings, so the crystal may be unstable against one.", "The hull is built from a list of measured and predicted phases of these elements, in the same method. Most of those were relaxed by a learned potential and then loosely by DFT, which in a few left the potential's cell as it was.", "In our tests the cohesive energies of 22 transition metals missed by 0.4 eV per atom on average, and a compound carries its elements' errors in proportion.", "The states at the Fermi level are averaged over about 0.1 eV.", "Our list of phases has no other structure of this formula, so none was compared.", "r²SCAN can give a metal moments that are too large, or that the real one lacks, and can choose the wrong order."], "values": {"formation_energy_eV_per_atom": -0.393, "energy_above_hull_meV_per_atom": 59, "cohesive_energy_eV_per_atom": 4.77, "band_gap_eV": 0.0, "states_at_fermi_level_per_eV_per_atom": 0.47, "unenhanced_sommerfeld_coefficient_mJ_per_K2_per_mol_of_atoms": 1.1, "density_g_per_cm3": 6.56, "volume_Å3_per_atom": 16.87, "magnetic_order": "antiferromagnetic", "kind_of_order_is_decided_in_this_method": true, "net_moment_μB_per_formula_unit": 0.0, "dimensions_of_bonding": 3, "is_polar": false, "nearest_neighbours_Å": {"Mn–C": 1.93, "Mn–Ge": 2.57, "La–C": 2.76}, "neighbours": {"La": "4 C at 2.76 Å, 3 Ge (1 at 3.18 and 2 at 3.22 Å), 10 Mn (4 at 3.31, 4 at 3.42 and 2 at 3.67 Å) and 4 La at 3.90 Å", "Mn": "1 C at 1.93 Å, 3 Ge (2 at 2.57 and 1 at 2.58 Å), 3 Mn (2 at 2.89 and 1 at 2.95 Å) and 4 La (2 at 3.31 and 2 at 3.42 Å)", "Ge": "6 Mn (4 at 2.57 and 2 at 2.58 Å) and 3 La (1 at 3.18 and 2 at 3.22 Å)", "C": "2 Mn at 1.93 Å (180° apart) and 4 La at 2.76 Å [CMn₂La₄ octahedron]"}, "shortest_distances_of_other_pairs_Å": {"Ge–Ge": 3.9}, "lowest_mixture_of_other_formulas": [{"formula": "LaMn2Ge2", "space_group": "I4/mmm", "share_of_atoms": 0.484, "formation_energy_eV_per_atom": -0.653, "structure_is_from": "the Materials Project"}, {"formula": "La11Mn3C18", "space_group": "R-3", "share_of_atoms": 0.275, "formation_energy_eV_per_atom": -0.378, "structure_is_from": "the Materials Project"}, {"formula": "Mn4C", "space_group": "Pm-3m", "share_of_atoms": 0.226, "formation_energy_eV_per_atom": -0.076, "structure_is_from": "our own calculations"}, {"formula": "La4Ge3", "space_group": "I-43d", "share_of_atoms": 0.015, "formation_energy_eV_per_atom": -0.974, "structure_is_by_analogy": true}], "energy_above_that_mixture_meV_per_atom": 59}, "structure": {"cell": {"a": 3.897, "b": 11.485, "c": 7.539}, "sites": [["La", "4c", 0, 0.4561, 0.25], ["Mn", "8f", 0, 0.1639, 0.0542], ["Ge", "4c", 0, 0.7327, 0.25], ["C", "4a", 0, 0, 0]], "relaxed_in": "r²SCAN", "before_relaxation": {"source": "a guess, made by putting other elements into a structure that a learned potential had relaxed, and scaling its cell", "space_group": "Cmcm", "cell": {"a": 4.072, "b": 10.953, "c": 6.989}, "sites": [["La", "4c", 0, 0.4423, 0.25], ["Mn", "8f", 0, 0.1585, 0.0583], ["Ge", "4c", 0, 0.7244, 0.25], ["C", "4a", 0, 0, 0]]}}, "notes_on_the_results": {"notes": ["Through its 4 C, La shares edges with 4 La, and corners with 4 La (La–C–La 180°). That count leaves out Mn and Ge.", "The formation energy is relative to double hcp La, antiferromagnetic δ-Mn (lower in r²SCAN than its usual form), diamond Ge and graphite."]}, "run_times": {"relaxation_and_ground_state": ["The learned potential PET-OMat, first guess at the structure, which DFT may not use (10 atoms): 9 s on 4 vCPUs (AMD EPYC).", "r²SCAN single point, 14 runs (10 atoms): from 11 s (225 k-points, light settings) to 35 s (162 k-points, spin-polarised, light settings) on 4 vCPUs (AMD EPYC), summing to 5.6 min.", "r²SCAN single point, 17 runs (spin-polarised): from 8 s (10 atoms, 225 k-points, light settings) to 21 s (10 atoms, 540 k-points) on 16 vCPUs (AMD EPYC), summing to 3.5 min.", "r²SCAN relaxation, 5 runs (10 atoms, 240 k-points, spin-polarised): from 18 s (6 steps) to 35 s (12 steps) on 16 vCPUs (AMD EPYC), summing to 2.3 min.", "r²SCAN single point with band energies (10 atoms, 540 k-points, bands at 204 k-points, spin-polarised): 39 s on 16 vCPUs (AMD EPYC).", "Together these used 2.1 vCPU-hours."]}}